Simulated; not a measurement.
{"formula": "Lu2Ge2O7", "space_group": "P-1", "property": "point defect", "of": {"defect": "interstitial Ge"}, "method": {"name": "DD-RSH-CAM supercell at one k-point, with the atoms held where r²SCAN left them after a search in PBEsol, and corrected for its size", "program": "VASP 6.6.1, with our DFT code for the band gap and the permittivities, and pydefect 0.10.1 for the correction"}, "notes": ["Charges from +4 to −2 were calculated, in a supercell of 88 atoms whose images lie 9.9 Å apart. There, at one mean-value k-point, away from Γ, VASP relaxed 26 defect structures with PBEsol, and then, with r²SCAN, the best at each charge that the defect held. A relaxation stops, often at its first step in the second functional, once it is predicted to gain under 4 meV more in the first or 8 meV in the second, and that gain is counted. One that runs out of steps may have up to 50 meV left. The size correction (after Kumagai and Oba) uses a static permittivity of 11.0 to 14.9 by axis.", "Only its likeliest places were calculated, so a lower one may have been missed. Only the nearest neighbours are listed, so longer bonds may be left out.", "In our tests on nine oxides of Zn, Cd or main-group metals, DD-RSH-CAM's gap was always wider than the measured one, by 0.7 eV on average. So this gap may be too wide, and levels may lie nearer one edge or both than is given.", "The remaining notes are on the crystal's structure and ground state.", "The gap in r²SCAN is typically 20 to 30% too narrow, by our tests."], "caution": "Some of these results are doubtful; see the notes after them.", "values": {"host_band_gap_eV": 6.91, "stable_charges": [4, 2, 0, -2], "transition_levels": [{"charges": "+4/+2", "above_valence_band_eV": 3.75, "below_conduction_band_eV": 3.17}, {"charges": "+2/0", "above_valence_band_eV": 4.63, "below_conduction_band_eV": 2.28}, {"charges": "0/-2", "above_valence_band_eV": 5.93, "below_conduction_band_eV": 0.98}]}, "structure": {"cell": {"a": 6.583, "b": 6.795, "c": 6.824, "alpha": 83.87, "beta": 63.16, "gamma": 82.19}, "sites": [["Lu", "2i", 0.2313, 0.4462, 0.2434], ["Lu", "2i", 0.2447, 0.8444, 0.8366], ["Ge", "2i", 0.2302, 0.9387, 0.3514], ["Ge", "2i", 0.298, 0.3336, 0.7299], ["O", "2i", 0.0385, 0.9008, 0.6403], ["O", "2i", 0.1369, 0.1613, 0.9271], ["O", "2i", 0.1435, 0.4632, 0.5959], ["O", "2i", 0.2555, 0.7657, 0.1692], ["O", "2i", 0.3516, 0.5114, 0.87], ["O", "2i", 0.3921, 0.1442, 0.2453], ["O", "2i", 0.4481, 0.7937, 0.4518]], "relaxed_in": "r²SCAN", "starting_structure": "a calculated one from the Open Quantum Materials Database"}, "ground_state": {"method": "r²SCAN", "program": "our DFT code", "energy_above_hull_meV_per_atom": 46, "magnetic_order": "none"}, "notes_on_the_results": {"notes": ["VASP then ran DD-RSH-CAM on seven of the defect's structures and on the perfect cell, with the atoms held. Those are the states that were stable in r²SCAN or might become so, and the hybrid hasn't tested any other charge. The valence-band top is the perfect cell's highest level, moved by r²SCAN's step from its k-point to the true top, and the gap of 6.9 eV is DD-RSH-CAM's by our DFT code. DD-RSH-CAM's share of exact exchange falls from 100% at short range to 27% at long range, which is the inverse of the crystal's electronic permittivity, and is half way between at 0.3 Å.", "As the Fermi level rises through the gap, the defect's charge goes from +4 to +2, then 0, then −2. (+4/+2) lies 3.75 eV above the valence-band top and 3.17 eV below the conduction-band bottom. It takes more than one electron at once (negative U), and there the charge +3 lies 1.18 eV higher. (+2/0) lies 4.63 eV above the valence-band top and 2.28 eV below the conduction-band bottom. It takes more than one electron at once (negative U), and there the charge +1 lies 0.46 eV higher. (0/−2) lies 5.93 eV above the valence-band top and 0.98 eV below the conduction-band bottom. It takes more than one electron at once (negative U), and there the charge −1 lies 0.67 eV higher.", "Counting from the valence-band top, the study from r²SCAN's energies, in HSE06's gap of 5.3 eV, has (+4/+2) at 2.42 eV; (+2/0) at 3.39 eV; (0/−2) at 4.34 eV. That puts (+4/+2) 2.88 eV, (+2/0) 1.92 eV and (0/−2) 0.97 eV below HSE06's conduction-band bottom.", "At a charge of +2, it has 3 O at 1.86 to 1.93 Å, and one Lu atom has moved 1.0 Å away from it. At a charge of 0, it has 2 O at 1.85 to 1.94 Å, and one O atom has moved 1.6 Å away from it. At a charge of +4, it has 5 O at 1.76 to 2.13 Å, and one Ge atom has moved 1.7 Å away from it. At a charge of −2, it has 2 O at 1.90 to 1.97 Å, and 2 O atoms have moved 1.3 Å off their sites.", "At a charge of 0, DD-RSH-CAM leaves a force of 1.4 eV/Å, net of any in the perfect cell, on an atom, so that state might gain up to some tenths of an eV by relaxing.", "At a charge of 0 at least one starting structure didn't settle, or rearranged the whole cell, and is left out.", "The remaining notes are on the crystal's structure and ground state.", "The crystal's relaxation began in space group P1 with 22 atoms in the primitive cell, and ended within 0.03 Å of the higher symmetry of space group P-1.", "The crystal lies 46 meV per atom above another structure of this formula, one built by analogy with a form of Ho₂Ge₂O₇, in space group Fd-3m.", "Another structure of this formula, a measured one (COD 1563634) in space group P4_12_12, lies 28 meV per atom below the crystal."], "on_the_method": {"known_error": "This sort of defect wasn't checked systematically, but donors' levels deeper than 0.1 eV were 0.4 eV from measured ones on average, and anion vacancies' 0.2 eV."}}, "run_times": {"this_property": ["Our DFT code, r²SCAN DFPT permittivity and Born charges with their ground state (22 atoms, 36 k-points, further k-points of its own for the field's response): 48 s on 16 vCPUs (Intel Xeon).", "Our DFT code, RPA@r²SCAN dielectric matrix at one q-point with its ground state (22 atoms, 4 k-points, 1,124 empty bands, 150 eV screening cutoff): 52 s on 16 vCPUs (Intel Xeon).", "Our DFT code, DD-RSH-CAM single point (22 atoms, 3×3×3 k-mesh): 3.5 min on 16 vCPUs (Intel Xeon).", "Our DFT code, DD-RSH-CAM's screened stand-in single point with band energies (22 atoms, 3×3×3 k-mesh, bands at 1 k-point): 2.5 min on 16 vCPUs (Intel Xeon).", "Our DFT code, r²SCAN single point (22 atoms, 36 k-points): 20 s on 4 vCPUs (AMD EPYC).", "Our DFT code, r²SCAN single point (22 atoms, 180 k-points): 25 s on 16 vCPUs (AMD EPYC).", "Our DFT code, HSE06 single point with band energies (22 atoms, 3×3×3 k-mesh, bands at 1 k-point): 1.9 min on 16 vCPUs (AMD EPYC).", "Our DFT code, r²SCAN single point with band energies (22 atoms, 80 k-points, bands at 4 k-points): 16 s on 16 vCPUs (AMD EPYC).", "Our DFT code, r²SCAN DFPT Γ-point phonons, permittivity and Born charges with their ground state (22 atoms, 36 k-points, further k-points of its own for the field's response): 54 s on 16 vCPUs (AMD EPYC).", "pydefect, finite-size charge corrections, 34 runs: 2 to 4 s each on 4 vCPUs, summing to 81 s.", "Its runs, timed or not, include those on the perfect crystal, and the semilocal search for the defect's structures."]}}